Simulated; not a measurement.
{"formula": "IrAu2Zn6", "space_group": "C2/m", "property": "relaxed structure and formation energy", "method": {"name": "r²SCAN", "program": "dft", "known_error": "On alloys and other crystals with few anions or none in our tests, it missed measured formation enthalpies by 0.05 eV per atom and volumes by 1.5% on average. Its competing phases and elements may have used any of our builds. Put on one zero, their energies agreed within 0.13 meV per atom in nine of ten, but about one magnetic run in fifty ended in another state."}, "notes": ["A learned potential took the relaxation's first steps, and DFT finished it. No distortion of lower symmetry was looked for, except any that an order of spins or orbitals brings, so the crystal may be unstable against one.", "The values with spin–orbit coupling rest on a further run, with no atom moved. All the others leave it out.", "The hull is built from a list of measured and predicted phases of these elements, in the same method. Most of those were relaxed by a learned potential and then loosely by DFT, which in a few left the potential's cell as it was.", "In our tests the cohesive energies of 22 transition metals missed by 0.4 eV per atom on average, and a compound carries its elements' errors in proportion.", "The states at the Fermi level are averaged over about 0.1 eV.", "A label such as Zn1 counts that element's sites, in the structure's order.", "The formation energy is relative to fcc Ir, fcc Au and hcp Zn.", "Our list of phases has no other structure of this formula, so none was compared."], "structure": {"cell": {"a": 8.981, "b": 3.85, "c": 8.185, "beta": 112.38}, "sites": [["Ir", "2a", 0, 0, 0], ["Au", "4i", 0.3276, 0, 0.4256], ["Zn", "4i", 0.0018, 0, 0.6725], ["Zn", "4i", 0.3302, 0, 0.0981], ["Zn", "4i", 0.3471, 0, 0.7862]], "relaxed_in": "r²SCAN", "before_relaxation": {"source": "a calculated one from the Alexandria database", "space_group": "C2/m", "cell": {"a": 9.101, "b": 3.921, "c": 8.283, "beta": 112.97}, "sites": [["Ir", "2a", 0, 0, 0], ["Au", "4i", 0.3277, 0, 0.4268], ["Zn", "4i", 0.0026, 0, 0.6735], ["Zn", "4i", 0.3298, 0, 0.0977], ["Zn", "4i", 0.3471, 0, 0.786]]}}, "values": {"formation_energy_eV_per_atom": -0.236, "energy_above_hull_meV_per_atom": 6, "cohesive_energy_eV_per_atom": 2.77, "band_gap_eV": 0.0, "states_at_fermi_level_per_eV_per_atom": 0.25, "unenhanced_sommerfeld_coefficient_mJ_per_K2_per_mol_of_atoms": 0.59, "density_g_per_cm3": 12.42, "volume_Å3_per_atom": 14.54, "magnetic_order": "none", "formation_energy_with_spin_orbit_eV_per_atom": -0.239, "band_gap_with_spin_orbit_eV": 0.0, "states_at_fermi_level_with_spin_orbit_per_eV_per_atom": 0.25, "dimensions_of_bonding": 3, "is_polar": false, "nearest_neighbours_Å": {"Zn–Zn": 2.57, "Ir–Zn": 2.61, "Au–Zn": 2.66}, "neighbours": {"Ir": "12 Zn (4 at 2.61, 2 at 2.69 and 6 at 2.76 Å) [cuboctahedron]", "Au": "9 Zn at 2.66 to 2.89 Å and 3 Au (1 at 2.86 and 2 at 2.90 Å) [cuboctahedron]", "Zn1": "1 Ir at 2.69 Å, 6 Zn at 2.71 to 2.88 Å and 5 Au (1 at 2.75, 2 at 2.76 and 2 at 2.80 Å) [cuboctahedron]", "Zn2": "8 Zn at 2.57 to 2.88 Å, 1 Au at 2.69 Å and 3 Ir at 2.76 Å [cuboctahedron]", "Zn3": "2 Ir at 2.61 Å, 7 Zn at 2.61 to 2.88 Å and 3 Au (2 at 2.66 and 1 at 2.89 Å) [cuboctahedron]"}, "shortest_distances_of_other_pairs_Å": {"Ir–Au": 3.6, "Ir–Ir": 3.85}, "lowest_mixture_of_other_formulas": [{"formula": "IrZn4", "space_group": "C2/c", "share_of_atoms": 0.556, "formation_energy_eV_per_atom": -0.25, "structure_is_by_analogy": true}, {"formula": "AuZn", "space_group": "P2_13", "share_of_atoms": 0.444, "formation_energy_eV_per_atom": -0.232, "structure_is_by_analogy": true}], "energy_above_that_mixture_meV_per_atom": 6}, "notes_on_the_results": {"notes": ["The AuZn in the mixture lies 10 meV per atom below a measured form, which is in space group Pm-3m (COD 1510322).", "The relaxed crystal is itself among the listed phases, one from Alexandria.", "No lower state came from starting with parallel or opposed spins."]}, "run_times": {"relaxation_and_ground_state": ["The learned potential PET-MAD, first guess at the structure, which DFT may not use (9 atoms): 11 s on 4 vCPUs (AMD EPYC).", "r²SCAN single point, 8 runs (9 atoms): from 13 s (240 k-points, light settings) to 24 s (240 k-points, spin-polarised, light settings) on 4 vCPUs (Intel Xeon), summing to 2.4 min.", "r²SCAN single point, 5 runs: from 9 s (9 atoms, 675 k-points) to 29 s (18 atoms, 144 k-points, spin-polarised, light settings) on 16 vCPUs, summing to 95 s.", "r²SCAN relaxation, 2 runs (9 atoms): 10 s (288 k-points, 5 steps) and 14 s (675 k-points, 4 steps) on 16 vCPUs (AMD EPYC).", "r²SCAN single point with band energies (9 atoms, 384 k-points, bands at 432 k-points): 10 s on 16 vCPUs (AMD EPYC).", "r²SCAN single point with density of states (9 atoms, 144 k-points, 1,152-point k-mesh for the density of states): 12 s on 16 vCPUs (Intel Xeon).", "r²SCAN+SOC single point with density of states (9 atoms, 144 k-points, 1,152-point k-mesh for the density of states): 55 s on 16 vCPUs (Intel Xeon).", "Together these used 63 vCPU-minutes."]}}